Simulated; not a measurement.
{"formula": "Bi2Ga4O9", "space_group": "Pbam", "property": "relaxed structure and ground state", "method": {"name": "PBE+D3", "program": "dft", "in_general": "The crystal is relaxed with density functional theory in a plane-wave PAW code, using PBE+D3, with spin. That is PBE, a GGA functional, with the D3(BJ) correction for dispersion forces. DFT starts from a learned potential's guess (PET-MAD or PET-OMat) where that lies near the starting structure, and from the starting structure too where the guess goes far. A few collinear magnetic orders are tried wherever a moment survives, and the relaxation keeps the starting symmetry unless such an order lowers it. All this is at 0 K, for perfectly ordered crystals, without zero-point energy, spin–orbit coupling or a Hubbard U.", "caveats": ["Spin–orbit coupling, which is left out, may narrow this gap. In our tests on 266 insulators with bismuth, pooled over methods from PBE and r²SCAN to hybrids and G₀W₀, it took 0.45 eV off the gap in the median, and up to 1.7."]}, "structure": {"cell": {"a": 7.959, "b": 8.387, "c": 5.959}, "sites": [["Bi", "4g", 0.172, 0.3285, 0], ["Ga", "4e", 0, 0, 0.2578], ["Ga", "4h", 0.1483, 0.6643, 0.5], ["O", "2d", 0, 0.5, 0.5], ["O", "4g", 0.1504, 0.0668, 0], ["O", "4h", 0.1315, 0.0936, 0.5], ["O", "8i", 0.1286, 0.7916, 0.2414]], "relaxed_in": "PBE+D3", "starting_structure": "a measured one from the Crystallography Open Database", "before_relaxation": {"space_group": "Pbam", "cell": {"a": 7.93, "b": 8.305, "c": 5.898}, "sites": [["Bi", "4g", 0.1744, 0.3284, 0], ["Ga", "4e", 0, 0, 0.2588], ["Ga", "4h", 0.1482, 0.6622, 0.5], ["O", "2d", 0, 0.5, 0.5], ["O", "4g", 0.1471, 0.0722, 0], ["O", "4h", 0.1341, 0.0935, 0.5], ["O", "8i", 0.1305, 0.7922, 0.2432]]}}, "values": {"volume_Å3_per_atom": 13.26, "density_g_per_cm3": 7.02, "formation_energy_eV_per_atom": -1.693, "band_gap_eV": 2.9, "least_direct_gap_eV": 2.93, "magnetic_order": "none"}, "measured": ["Measured at 300 K: a = 7.930 Å, b = 8.305 Å and c = 5.898 Å (Liu et al., Inorganic Chemistry, 2015; COD 4342602). The relaxed volume is 2.4% larger. In the measured cell, the relaxed fractional coordinates put every atom within 0.06 Å of its measured place."], "notes_on_the_results": {"notes": ["Relaxed Bi₂Ga₄O₉: space group Pbam, 30 atoms in the primitive cell, 13.26 Å³ per atom, 7.02 g/cm³", "Neighbours: Bi has 6 O (4 at 2.16 to 2.45 and 2 at 2.97 Å). Ga1 has 6 O (2 at 1.95 and 4 at 2.03 Å) [GaO₆ octahedron, angles 81 to 98°]. Ga2 has 4 O (1 at 1.81, 1 at 1.85 and 2 at 1.88 Å) [GaO₄ tetrahedron, angles 105 to 112°]. O1 has 2 Ga at 1.81 Å (180° apart). O2 has 2 Ga at 2.03 Å and 2 Bi at 2.20 and 2.45 Å. O3 has 3 Ga (1 at 1.85 and 2 at 1.95 Å). O4 has 2 Ga at 1.88 and 2.03 Å and 2 Bi at 2.16 and 2.97 Å. The shortest Ga–Ga distance is 2.89 Å, Bi–Ga 3.35 Å and Bi–Bi 3.97 Å.", "Formation energy: −1.693 eV per atom, from rhombohedral Bi (space group R-3m), α-Ga (space group Cmce) and O₂ molecules.", "Magnetism: no moments survive from a start with parallel spins.", "Band gap (PBE+D3): 2.90 eV, indirect, from a point near k = (0, 0.22, 0) to the zone-boundary point k = (0, 0, 0.5). The least direct gap is 2.93 eV, at the zone-boundary point k = (0, 0, 0.5). Spin–orbit coupling, which is left out, may narrow this gap. In our tests on 266 insulators with bismuth, pooled over methods from PBE and r²SCAN to hybrids and G₀W₀, it took 0.45 eV off the gap in the median, and up to 1.7. Here k is in the reciprocal axes of the conventional cell."]}, "run_times": {"this_calculation": ["PBE+D3 single point, 2 runs (30 atoms): 12 s (24 k-points, spin-polarised) and 20 s (120 k-points) on 4 vCPUs (AMD EPYC).", "PBE+D3 relaxation (30 atoms, 24 k-points, 7 steps): 15 s on 4 vCPUs (AMD EPYC).", "PBE+D3 single point with band energies, 2 runs (30 atoms, 24 k-points): 11 s (bands at 33 k-points) and 12 s (bands at 56 k-points) on 16 vCPUs.", "s-dftd3, D3 dispersion energies at several volumes (30 atoms): 2 s on 4 vCPUs (AMD EPYC).", "Together these used 9.4 vCPU-minutes."]}}